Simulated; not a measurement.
{"step": "Ni(acac)* → Ni* + acac*", "abbreviations": {"acac": "acetylacetonate, C5H7O2"}, "face": "NiAl(100)", "about": "Part of a network of reactions for the thermal atomic layer deposition of NiAl on itself. The slab was cut from the crystal at rev-vdW-DF2's lattice (a = 2.881 Å), and is 8.6 Å thick, with its lowest 57% of atoms held and Al outermost. In rev-vdW-DF2 its surface energy is 26% above that of the lowest face that was tried, (110), at chemical potentials midway between those of the film's equilibria with its two neighbouring solids. In rev-vdW-DF2's tests of this slab with Cl, CO and an adatom, a finer k-mesh than the energies' moved an energy of adsorption by up to 0.02 eV (1.4%), a wider cell (where the site was the same) by 0.007 eV (0.4%), and more held layers by 0.03 eV (1.9%), where the percentages are of those energies' mean size.", "method": "Plane-wave PAW DFT in our DFT code. rev-vdW-DF2 made the structures and vibrations, from starts that learned potentials proposed, and r²SCAN+rVV10, optB88-vdW and RPBE are single points on those structures. optB88-vdW is close kin to rev-vdW-DF2, so their agreement shows little, and RPBE has no dispersion, so it binds large fragments too weakly. A star marks what is adsorbed. Each fragment is alone in its cell on a clean face, where a film that grows is crowded and rough. Energies are electronic, with no zero-point energy unless they say so. The slab is Al48Ni36, with its lowest 48 atoms held, in a cell of 1.00 nm² by 27.5 Å, with a dipole correction. Its k-mesh is 2×2 shifted for structures and 3×3 shifted for energies, which are extrapolated from a Gaussian smearing of 0.2 eV. Each energy had a search for lower electronic states. rev-vdW-DF2's also tested for a magnet, and the other methods have spin only where it found one. Wavenumbers are with the slab held still, so by the reduced mass the stretch of a bond to one of its atoms is too low, by up to about half where that atom is much the lighter. Reactants and products are each at their lowest found, and apart, from runs that aren't among those timed here. Atoms count as bonded within 1.22 times the sum of their covalent radii plus 0.1 Å, and hollows of different stacking aren't told apart.", "search": "The learned potential PET-MAD began 32 scans, and refined the lowest, which it also tried at 24 other places. Another learned potential climbed from 32 copies of the lowest tops. DFT tried 1 of the lowest paths, and a lower one may exist. Moves between sites and conformers are taken to be faster than the step. One calculator jumped between all these structures, which is the likely cause of any warning on its trajectory's energy.", "known_errors": ["Against 15 barriers of small molecules on Ru, Rh, Ir and NiAl, derived from measurements (three are those of functionals that match molecular beams, one of them RPBE), the mean absolute error was 0.41 eV (46% of the mean size) in rev-vdW-DF2, 0.50 (55%) in r²SCAN+rVV10, 0.35 (39%) in optB88-vdW and 0.16 (18%) in RPBE. On average rev-vdW-DF2 put the 7 from the gas 0.56 eV (77%) too low, the 5 splittings on the surface 0.29 eV (31%) too low and the 3 recombinations 0.28 eV (22%) too high. In rev-vdW-DF2, 29 differences between them of over 0.2 eV (0.87 on average) were 58% off, and 86% had the right sign. So rev-vdW-DF2 missed our pass mark (0.2 eV and 25%, with differences under 50% off and 85% right in sign). RPBE met it. Trends between faces are barely tested. No measured case had a halogen, a precursor or a large ligand, or was on Mo or a silicide.", "In all 26 whole reactions that were checked against tabulated enthalpies (of metal halides, carbonyls and RuO₄), all four methods put the way from the gaseous precursor to the film too far uphill, by a mean 1.6 to 1.9 eV a molecule (47% to 57% of the mean size). Their spread doesn't show this error, and how it's shared among the steps is unknown.", "A random 162 steps were searched again on PET-MAD alone, about three times as hard and from another seed. In rev-vdW-DF2 its top was over 0.1 eV lower (about 14% of a typical barrier) in 24, and that much higher in 11. Only 10 of the lower ones were converged saddles that lead to the products, and those were at most 0.5 eV lower.", "As a test of the program alone, VASP made r²SCAN+rVV10 single points on the same structures for 1099 steps of smaller fragments without spin. Its barriers differed from our DFT code's by a mean 0.004 eV (0.6% of their mean size), and by at most 0.03."], "outcome": "The top is a saddle that was converged on DFT's forces, with a negative curvature along its mode. DFT relaxations from its two sides gave the structures before and after it. Those could stop at 0.05 eV/Å, so either may be a shelf and no true minimum. The saddle's mode hardly changes the reacting Ni–O distance, so it's mainly another motion, such as a turn, a slide or an approach to the slab.", "top_above_the_reactants_eV": {"rev-vdW-DF2": 0.23, "r²SCAN+rVV10": 0.27, "optB88-vdW": 0.23, "RPBE": 0.22, "range": "0.05 eV, 21% of their mean size (0.04 eV without RPBE)"}, "reaction_energy_eV": {"rev-vdW-DF2": -0.41, "r²SCAN+rVV10": -0.22, "optB88-vdW": -0.51, "RPBE": -0.31, "range": "0.29 eV, 80% of their mean size (0.29 eV without RPBE)", "signs": "agree"}, "rates": {"about": "By transition-state theory, at kT/h over the highest in free energy of the top and the two sides, with no tunnelling, diffusion or count of equivalent paths. Where two fragments meet, a constant is per site, and is to be multiplied by both coverages. The adsorbate's atoms vibrate harmonically on a rigid slab, with imaginary modes and those under 50 cm⁻¹ raised to that, which understates the entropy of what is loosely bound.", "°C": [200, 300, 400], "forward": {"rev-vdW-DF2_zero_point_change_to_the_top_eV": -0.02, "rev-vdW-DF2_prefactor_over_the_top_at_300_°C_per_s": "3.7e+12", "log10_rate_constant_per_s": {"rev-vdW-DF2": [10.3, 10.7, 11.0], "r²SCAN+rVV10": [9.9, 10.4, 10.7], "optB88-vdW": [10.2, 10.7, 11.0], "RPBE": [10.4, 10.8, 11.1], "range": [0.5, 0.4, 0.4], "range_without_RPBE": [0.4, 0.3, 0.3]}}, "backward": {"rev-vdW-DF2_zero_point_change_to_the_top_eV": 0.02, "rev-vdW-DF2_prefactor_over_the_top_at_300_°C_per_s": "2.8e+13", "log10_rate_constant_per_s": {"rev-vdW-DF2": [6.3, 7.6, 8.5], "r²SCAN+rVV10": [7.9, 8.9, 9.6], "optB88-vdW": [5.3, 6.7, 7.8], "RPBE": [7.5, 8.6, 9.3], "range": [2.6, 2.2, 1.8], "range_without_RPBE": [2.6, 2.2, 1.8]}}}, "in_rev-vdW-DF2": {"apart": {"Ni(acac)*": "Ni to 4 Al and 1 Ni; O to 1 Al (×2); C to 1 Al (×2)", "Ni*": "Ni to 4 Al", "acac*": "C to 1 Al (×3); O to 2 Al (×2)"}, "along_the_path": {"before": {"eV_against_the_top_on_the_structures_mesh": -0.24, "parting_Ni1–O7_Å": 2.12, "bonded": "Ni to 4 Al and 1 Ni; O to 1 Al (×2); C to 1 Al (×2)"}, "top": {"eV_against_the_top_on_the_structures_mesh": 0.0, "parting_Ni1–O7_Å": 2.24, "bonded": "Ni to 4 Al and 1 Ni; C to 1 Al (×2); O to 1 Al (×2)"}, "after": {"eV_against_the_top_on_the_structures_mesh": -0.18, "parting_Ni1–O7_Å": 2.9, "bonded": "Ni to 4 Al and 1 Ni; C to 1 Al (×2); O to 1 Al (×2)"}}, "at_the_top": {"bonds_to_the_slab_Å": {"Ni1–Al(s)": [2.36, 2.36, 2.41, 2.43], "Ni1–Ni(s)": [2.76], "C6–Al(s)": [2.3], "O7–Al(s)": [1.81], "C10–Al(s)": [2.32], "O15–Al(s)": [1.77]}, "own_bonds_Å": {"C2–C6": 1.51, "C6–O7": 1.41, "C6–C8": 1.43, "C8–C10": 1.42, "C10–C11": 1.52, "C10–O15": 1.38}, "bader_charge_e": -3.53, "bader_charges_e": {"Ni1": -1.28, "C2": 0.03, "C6": 0.13, "O7": -1.28, "C8": -0.09, "C10": 0.22, "C11": 0.03, "O15": -1.32}, "work_function_eV": {"clean": 4.22, "with_it": 4.03}, "d_band_centre_of_the_bonded_atoms_when_clean_eV": -1.98, "largest_move_of_a_slab_atom_Å": 0.12, "wavenumbers_cm-1": "154i 97 112 144 149 159 179 182 202 220 228 240 269 335 358 412 448 536 581 626 802 841 857 946 975 1011 1013 1054 1150 1241 1274 1345 1349 1403 1405 1425 1438 1467 2898 2909 2948 2961 3007 3009 3038", "structure_Å": "Ni1 0.00 0.00 1.27; C2 -1.61 -3.08 2.93; H3 -2.29 -2.34 2.47; H4 -2.18 -4.00 3.15; H5 -1.26 -2.65 3.89; C6 -0.42 -3.35 2.04; O7 0.29 -2.17 1.72; C8 0.33 -4.54 2.30; H9 -0.26 -5.34 2.74; C10 1.70 -4.86 2.09; C11 2.29 -5.92 3.01; H12 3.20 -6.35 2.57; H13 2.58 -5.44 3.96; H14 1.59 -6.74 3.22; O15 2.61 -3.88 1.76; Ni(s) 0.06 0.04 -1.49; Al(s) -0.29 2.01 0.07; Al(s) 2.05 0.46 0.05; Al(s) -1.98 -0.27 0.01; Al(s) 0.50 -1.94 -0.07; Al(s) -1.12 -4.22 0.03; Al(s) 1.27 -5.89 0.05; Al(s) 2.90 -3.54 0.04"}}, "run_times": ["a search for a fragment's poses with the learned potential PET-MAD (99 atoms): 815 s on 16 vCPUs (AMD EPYC).", "a search for a step's saddles with the learned potential PET-MAD (99 atoms): 1,487 s on 16 vCPUs (AMD EPYC).", "rev-vdW-DF2 search for a saddle and its ends in our DFT code, with the learned potential PET-MAD choosing the steps (99 atoms): 482 s on 16 vCPUs (AMD EPYC).", "rev-vdW-DF2 relaxation of a slab in our DFT code (84 atoms): 53 s on 16 vCPUs (Intel Xeon).", "rev-vdW-DF2 single point on a slab in our DFT code, with a search for lower electronic states, 3 runs (84 to 99 atoms): 37 to 256 s each on 16 vCPUs (AMD EPYC, Intel Xeon).", "r²SCAN+rVV10 single point on a slab in our DFT code, with a search for lower electronic states, 2 runs (84 to 99 atoms): 130 to 516 s each on 16 vCPUs (AMD EPYC, Intel Xeon).", "optB88-vdW single point on a slab in our DFT code, with a search for lower electronic states, 2 runs (84 to 99 atoms): 72 to 73 s each on 16 vCPUs (AMD EPYC, Intel Xeon).", "RPBE single point on a slab in our DFT code, with a search for lower electronic states, 2 runs (84 to 99 atoms): 44 to 142 s each on 16 vCPUs (Intel Xeon).", "searches for saddles and their ends with a learned potential, and not DFT (99 atoms): 39 s on one shared H100.", "rev-vdW-DF2 force constants of an adsorbate by finite differences in our DFT code, 3 runs (99 atoms): 442 to 690 s each on 16 vCPUs (AMD EPYC, Intel Xeon)."]}